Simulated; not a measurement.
{"formula": "SrZrF6", "space_group": "Cmme", "property": "point defect", "of": {"defect": "Al on Zr's site"}, "method": {"name": "DD-RSH-CAM supercell at one k-point, with the atoms held where r²SCAN left them after a search in PBEsol, and corrected for its size", "program": "VASP 6.6.1, with our DFT code for the band gap and the permittivities, and pydefect 0.10.1 for the correction", "known_error": "Four deep acceptors' levels were 0.4 to 1.2 eV deeper than measured."}, "notes": ["Charges from +3 to −1 were calculated, in a supercell of 96 atoms whose images lie 10.7 Å apart. There, at one mean-value k-point, away from Γ, VASP relaxed 19 defect structures with PBEsol, and then, with r²SCAN, the best at each charge that the defect held. A relaxation stops, often at its first step in the second functional, once it is predicted to gain under 4 meV more in the first or 8 meV in the second, and that gain is counted. One that runs out of steps may have up to 50 meV left. The size correction (after Kumagai and Oba) uses a static permittivity of 8.4 to 14.4 by axis.", "The remaining notes are on the crystal's structure and ground state.", "The gap of a halide in r²SCAN is typically 25 to 35% too narrow, by our tests."], "caution": "Some of these results are doubtful; see the notes after them.", "structure": {"cell": {"a": 7.55, "b": 10.946, "c": 5.332}, "sites": [["Sr", "4g", 0, 0.25, 0.4531], ["Zr", "4a", 0.25, 0, 0], ["F", "8m", 0, 0.0764, 0.1543], ["F", "16o", 0.1888, 0.1281, 0.7385]], "relaxed_in": "r²SCAN", "starting_structure": "a calculated one from the Materials Project"}, "values": {"stable_charges": null, "transition_levels": null}, "ground_state": {"method": "r²SCAN", "program": "our DFT code", "energy_above_hull_meV_per_atom": 0, "magnetic_order": "none"}, "notes_on_the_results": {"notes": ["VASP then ran DD-RSH-CAM on five of the defect's structures and on the perfect cell, with the atoms held. Those are the states that were stable in r²SCAN or might become so, and the hybrid hasn't tested any other charge. The valence-band top is the perfect cell's highest level, moved by r²SCAN's step from its k-point to the true top, and the gap of 12.6 eV is DD-RSH-CAM's by our DFT code. DD-RSH-CAM's share of exact exchange falls from 100% at short range to 42% at long range, which is the inverse of the crystal's electronic permittivity, and is half way between at 0.3 Å. Where a band edge is made of d levels whose shell isn't full, DD-RSH-CAM's gap can be far too wide: by 1 to 3 eV in the monoxides from MnO to NiO (Liu et al., 2020, J. Phys.: Condens. Matter 32, 015502). In our tests it is 0.7 eV too wide in TiO₂, whose shell is empty, and in LiCoO₂, whose cobalt has no moment, it is 6.5 eV where HSE06 gives 4.2.", "Its levels in DD-RSH-CAM aren't settled, since not every run finished soundly.", "Counting from the valence-band top, the study from r²SCAN's energies, in HSE06's gap of 8.7 eV, has (+1/0) at 1.21 eV; (0/−1) at 2.05 eV. That puts (+1/0) 7.51 eV and (0/−1) 6.67 eV below HSE06's conduction-band bottom. Not all of that study's levels are settled.", "These further numbers aren't settled. By DD-RSH-CAM's own states, at +2, +1, 0 and −1, (+2/+1) lies 1.72 eV above the valence-band top, (+1/0) lies 3.32 eV above the valence-band top and (0/−1) lies 4.32 eV above the valence-band top."]}, "run_times": {"this_property": ["Our DFT code, r²SCAN DFPT permittivity and Born charges with their ground state (16 atoms, 54 k-points, further k-points of its own for the field's response): 13 s on 16 vCPUs (AMD EPYC).", "Our DFT code, RPA@r²SCAN dielectric matrix at one q-point with its ground state (16 atoms, 2 k-points, 919 empty bands, 150 eV screening cutoff): 16 s on 16 vCPUs (AMD EPYC).", "Our DFT code, DD-RSH-CAM single point (16 atoms, 36 k-points): 27 s on 16 vCPUs (AMD EPYC).", "Our DFT code, DD-RSH-CAM's screened stand-in single point with band energies (16 atoms, 36 k-points, bands at 1 k-point): 27 s on 16 vCPUs (AMD EPYC).", "Our DFT code, r²SCAN single point (16 atoms, 54 k-points): 13 s on 4 vCPUs (Intel Xeon).", "Our DFT code, HSE06 single point with band energies (16 atoms, 36 k-points, bands at 1 k-point): 53 s on 16 vCPUs (Intel Xeon).", "Our DFT code, r²SCAN single point with band energies (16 atoms, 90 k-points, bands at 4 k-points): 15 s on 4 vCPUs (Intel Xeon).", "Our DFT code, r²SCAN DFPT Γ-point phonons, permittivity and Born charges with their ground state (16 atoms, 54 k-points, further k-points of its own for the field's response): 24 s on 16 vCPUs (AMD EPYC).", "pydefect, finite-size charge corrections, 22 runs: 2 to 3 s each on 4 vCPUs, summing to 47 s.", "Its runs, timed or not, include those on the perfect crystal, and the semilocal search for the defect's structures."]}}